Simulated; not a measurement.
{"formula": "CsLiPbS2", "space_group": "C2/m", "property": "electric field gradients and quadrupole couplings", "method": {"name": "r²SCAN+rVV10", "program": "dft", "known_error": "In our tests on 74 crystals, 83 quadrupole couplings of various elements lay typically 10% from the measured ones, and within 25% four times in five, though small ones can be far off."}, "notes": ["The gradients are for atoms at rest. Vzz is the tensor's principal value of largest size. A coupling is the size of eQVzz/h, for the isotope's tabulated quadrupole moment Q (Stone, IAEA, INDC(NDS)-0833, 2021). A site's number counts its element's sites in the structure's order.", "Spin–orbit coupling is left out, which can move the gradients at and beside Pb. In our tests it moved some heavy elements' by next to nothing, and Bi's in Bi₂Se₃ by over half.", "We haven't compared a gradient at Pb with measurement, so the known error doesn't cover it.", "The remaining notes are on the crystal's structure and ground state.", "The gap in r²SCAN+rVV10 is typically 20 to 30% too narrow, by our tests.", "With spin–orbit coupling a gap in r²SCAN+rVV10 is usually too narrow, so it needn't be nearer the real one than the gap without."], "caution": "Some of these results are doubtful; see the notes after them.", "structure": {"cell": {"a": 15.007, "b": 4.267, "c": 9.479, "beta": 90.41}, "sites": [["Cs", "4i", 0.1624, 0, 0.1804], ["Li", "4i", 0.1964, 0, 0.5644], ["Pb", "4i", 0.444, 0, 0.2867], ["S", "4i", 0.1534, 0, 0.815], ["S", "4i", 0.3594, 0, 0.5265]], "relaxed_in": "r²SCAN+rVV10", "starting_structure": "a calculated one from the Alexandria database"}, "values": {"sites": {"Cs": {"Vzz_1e21_V_per_m2": -8.71, "asymmetry": 0.26, "isotope": "133Cs", "quadrupole_coupling_size_MHz": 0.722, "highest_NQR_line_MHz": 0.154}, "Li": {"Vzz_1e21_V_per_m2": -0.055, "asymmetry": 0.82, "Vzz_axis": "along b", "isotope": "7Li", "quadrupole_coupling_size_MHz": 0.054, "highest_NQR_line_MHz": 0.03}, "Pb": {"Vzz_1e21_V_per_m2": -31.2, "asymmetry": 0.23}, "S1": {"Vzz_1e21_V_per_m2": -6.85, "asymmetry": 0.66, "isotope": "33S", "quadrupole_coupling_size_MHz": 11.5, "highest_NQR_line_MHz": 6.15}, "S2": {"Vzz_1e21_V_per_m2": 7.9, "asymmetry": 0.14, "isotope": "33S", "quadrupole_coupling_size_MHz": 13.3, "highest_NQR_line_MHz": 6.65}}}, "ground_state": {"method": "r²SCAN+rVV10", "program": "dft", "energy_above_hull_meV_per_atom": 9, "magnetic_order": "none"}, "notes_on_the_results": {"notes": ["Where the asymmetry is near 1, Vzz's sign and axis say little."]}, "run_times": {"this_property": ["r²SCAN+rVV10 single point with electric field gradients (10 atoms, 144 k-points): 9 s on 16 vCPUs (AMD EPYC)."]}}